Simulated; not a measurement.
{"formula": "Bi4Te5Se", "space_group": "C2/m", "property": "lattice thermal conductivity", "of": {"temperature_K": 300}, "method": {"name": "harmonic phonons by finite displacements in r²SCAN+rVV10", "program": "Our DFT code for the forces and phonopy 4.13 for the interpolation, with our own scripts for the force constants and sums", "known_error": "In our tests of r²SCAN, 11 of 136 crystals with a measured structure had an imaginary mode, and in 7 crystals whose lowest mode was at 20i to 73i cm⁻¹, VASP's lay within 9 cm⁻¹ of it."}, "notes": ["The electrons are smeared by 0.15 eV, which weakens any anomaly that comes from the Fermi surface.", "In a metal an imaginary mode can depend on the functional: in our test on a compound without moments, one of about 70i cm⁻¹ in r²SCAN was a real 75 in PBEsol.", "The k-points can move a metal's low modes far: in our tests a denser mesh raised one by half in one metal, and made a large imaginary one real in another.", "The vibrations are calculated without spin–orbit coupling, which can shift them with such heavy atoms."], "caution": "Some of these results are doubtful; see the notes after them.", "structure": {"cell": {"a": 19.264, "b": 4.36, "c": 8.583, "beta": 103.84}, "sites": [["Bi", "4i", 0.1726, 0, 0.5785], ["Bi", "4i", 0.484, 0, 0.2442], ["Te", "2a", 0, 0, 0], ["Te", "4i", 0.3309, 0, 0.6853], ["Te", "4i", 0.3305, 0, 0.1561], ["Se", "2c", 0, 0, 0.5]], "relaxed_in": "r²SCAN+rVV10", "starting_structure": "a calculated one from the Alexandria database"}, "values": {"conductivity_W_per_m_K": null}, "ground_state": {"method": "r²SCAN+rVV10", "program": "our DFT code", "energy_above_hull_meV_per_atom": 99, "magnetic_order": "none"}, "notes_on_the_results": {"notes": ["No conductivity was calculated, since the Boltzmann equation needs every phonon to be real.", "The imaginary modes weren't calculated again with more k-points, although too few can make one where the bands are steep.", "There are imaginary modes at 6 of the 6 wavevectors that were calculated. The lowest calculated mode is 49i cm⁻¹ at Γ. It has 89% of its kinetic energy on Te and 10% on Bi, and moves the atoms mostly along a. Te moves furthest. So the crystal, as calculated, would distort at 0 K, unless zero-point motion prevents it. Heat can make such a structure stable, which harmonic phonons can't show.", "The remaining notes are on the crystal's structure and ground state.", "The ground state's bands, in r²SCAN+rVV10, touch or overlap only slightly, and that functional can close a real gap.", "Spin–orbit coupling takes the ground state's density of states at the Fermi level from 0.04 to 0.17 per eV per atom."]}, "run_times": {"this_property": ["Our DFT code, r²SCAN+rVV10 single point, 90 runs: from 13 s (10 atoms, 192 k-points) to 2.0 min (20 atoms, 96 k-points) on 16 vCPUs, summing to 78 min.", "phonopy, phonon spectrum and thermal properties from given force constants (10 atoms): 2 s on 4 vCPUs (AMD EPYC).", "phonopy, phonon density of states from given force constants (10 atoms): 2 s on 4 vCPUs (AMD EPYC).", "Together these used 21 vCPU-hours."]}}